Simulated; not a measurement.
{"formula": "InNbO4", "space_group": "Cmmm", "property": "phonon spectrum", "method": {"name": "harmonic phonons by finite displacements in r²SCAN", "program": "Our DFT code for the forces and phonopy 4.13 for the interpolation, with our own scripts for the force constants and sums", "known_error": "In our tests of r²SCAN, 11 of 136 crystals with a measured structure had an imaginary mode, and in 7 crystals whose lowest mode was at 20i to 73i cm⁻¹, VASP's lay within 9 cm⁻¹ of it."}, "notes": ["The force constants are from frozen waves at 8 distinct wavevectors, on a superlattice that is at least 11 Å across.", "The LO–TO splitting is from Born charges and ε∞ found by perturbation theory in our DFT code with r²SCAN.", "The optical frequencies at Γ are without the shift of the longitudinal modes.", "The zone's boundary is listed only where a wave doubles the cell.", "The dispersion's lines are in the reciprocal axes of the conventional cell, and run from Γ up to the wave that doubles the primitive cell. A point with * is interpolated, which is least sure for the lowest branches, and can make a real mode imaginary. At ζ = 0 the longitudinal modes have their shift for that direction. A mode with * that lies below the lowest calculated one may be the interpolation's own error.", "A negative frequency is an imaginary one.", "Wavevectors q are in the reciprocal axes of the conventional cell.", "The remaining notes are on the crystal's structure and ground state.", "The gap in r²SCAN is typically 20 to 30% too narrow, by our tests."], "caution": "Some of these results are doubtful; see the notes after them.", "values": {"has_imaginary_modes": true, "most_imaginary_frequency_cm-1": -130, "most_imaginary_at": "q = (1, 0, 1/2)", "highest_frequency_cm-1": 826, "optical_frequencies_at_gamma_cm-1": [-115, 117, 183, 226, 229, 258, 355, 393, 416, 442, 475, 492, 523, 606, 792], "highest_longitudinal_frequency_at_gamma_cm-1": 823, "frequencies_at_zone_boundary_cm-1": {"q = (1, 0, 1/2)": [-130, 84, 102, 142, 240, 251, 266, 272, 299, 372, 414, 448, 470, 506, 517, 536, 645, 765], "q = (1/2, 1/2, 1/2)": [-121, 106, 120, 132, 171, 266, 275, 301, 318, 380, 381, 467, 479, 504, 584, 617, 632, 723], "q = (0, 0, 1/2)": [-115, 119, 130, 212, 236, 267, 270, 289, 317, 349, 361, 448, 508, 522, 527, 587, 636, 748], "q = (1/2, 1/2, 0)": [-100, 114, 143, 144, 192, 192, 198, 203, 253, 366, 381, 408, 441, 466, 481, 627, 777, 782], "q = (1, 0, 0)": [-97, 62, 63, 92, 206, 208, 235, 240, 258, 332, 417, 431, 450, 461, 506, 528, 718, 799]}, "dispersion_cm-1": {"(ζ, 0, 0)": {"ζ = 0": [-115, 0, 0, 0, 117, 183, 229, 258, 273, 393, 398, 416, 442, 475, 492, 606, 792, 823], "ζ = 1/4*": [-100, 41, 59, 106, 132, 192, 208, 254, 259, 384, 398, 415, 446, 475, 494, 599, 790, 825], "ζ = 1/2*": [-81, 66, 110, 166, 184, 186, 202, 203, 262, 360, 404, 406, 453, 478, 504, 578, 770, 822], "ζ = 3/4*": [-89, 68, 101, 122, 193, 209, 221, 226, 261, 339, 407, 421, 452, 472, 520, 535, 736, 807], "ζ = 1": [-97, 62, 63, 92, 206, 208, 235, 240, 258, 332, 417, 431, 450, 461, 506, 528, 718, 799]}, "(0, ζ, 0)": {"ζ = 0": [-115, 0, 0, 0, 117, 226, 229, 243, 307, 355, 393, 416, 442, 475, 523, 606, 674, 792], "ζ = 1/4*": [-132, 32, 32, 78, 132, 226, 229, 233, 302, 348, 399, 416, 441, 475, 520, 584, 691, 792], "ζ = 1/2*": [-144, 54, 64, 145, 162, 179, 235, 242, 285, 337, 412, 416, 438, 476, 512, 553, 711, 793], "ζ = 3/4*": [-121, 62, 85, 107, 191, 196, 238, 243, 264, 332, 416, 425, 441, 471, 507, 534, 717, 797], "ζ = 1": [-97, 62, 63, 92, 206, 208, 235, 240, 258, 332, 417, 431, 450, 461, 506, 528, 718, 799]}, "(0, 0, ζ)": {"ζ = 0": [0, 0, 0, 117, 132, 183, 226, 258, 355, 393, 416, 442, 470, 492, 523, 606, 680, 792], "ζ = 1/8*": [27, 51, 107, 131, 173, 190, 218, 249, 345, 386, 417, 438, 483, 494, 519, 604, 678, 789], "ζ = 1/4*": [39, 91, 169, 191, 193, 218, 222, 254, 326, 364, 370, 467, 500, 505, 509, 602, 663, 780], "ζ = 3/8*": [-54, 111, 141, 215, 221, 234, 249, 313, 328, 328, 348, 461, 506, 516, 519, 600, 641, 761], "ζ = 1/2": [-115, 119, 130, 212, 236, 267, 270, 289, 317, 349, 361, 448, 508, 522, 527, 587, 636, 748]}}, "density_of_states": {"bin_width_cm-1": 50, "percent_of_modes": [1, 4, 10, 10, 10, 7, 8, 8, 6, 9, 7, 3, 4, 2, 3, 5, 0], "percent_imaginary": 2.5}, "mean_frequency_cm-1": null, "zero_point_energy_meV_per_atom": null, "vibrational_entropy_J_per_K_mol_atoms": null, "isochoric_heat_capacity_J_per_K_mol_atoms": null}, "measured": ["Measured on InNbO4 (P2/c): highest zone-centre phonon 817 cm⁻¹ (powder, Raman spectroscopy)."], "structure": {"cell": {"a": 6.753, "b": 6.974, "c": 3.148}, "sites": [["In", "2a", 0, 0, 0], ["Nb", "2c", 0.5, 0, 0.5], ["O", "4h", 0.2106, 0, 0.5], ["O", "4i", 0, 0.3182, 0]], "relaxed_in": "r²SCAN", "starting_structure": "a calculated one from the Alexandria database"}, "ground_state": {"method": "r²SCAN", "program": "our DFT code", "energy_above_hull_meV_per_atom": 55, "magnetic_order": "none"}, "notes_on_the_results": {"notes": ["There are imaginary modes at 6 of the 8 wavevectors that were calculated. The lowest calculated mode is 130i cm⁻¹ at q = (1, 0, 1/2). It has 71% of its kinetic energy on Nb and 29% on O, and moves the atoms mostly along b. Nb moves furthest. So the crystal would distort at 0 K, unless zero-point motion prevents it. Heat can make such a structure stable, which harmonic phonons can't show.", "The sums over the modes don't count as values, since they need every mode to be real. With every imaginary mode, which is 2.5% of all, taken as a real one of the same size, the sums over the zone give a mean frequency of 356 cm⁻¹, a zero-point energy of 66.2 meV per atom, and at 298 K an entropy of 19.7 and a heat capacity of 19.1 J/(K·mol of atoms).", "The remaining notes are on the crystal's structure and ground state.", "The crystal lies 55 meV per atom above another structure of this formula, a measured one (COD 1524100) in space group P2/c."]}, "run_times": {"this_property": ["Our DFT code, r²SCAN single point, 32 runs: from 10 s (6 atoms, 256 k-points) to 26 s (12 atoms, 128 k-points) on 4 vCPUs (AMD EPYC), summing to 9.4 min.", "Our DFT code, r²SCAN single point, 12 runs (24 atoms, 64 k-points): 10 to 15 s each on 16 vCPUs (AMD EPYC), summing to 2.5 min.", "Our DFT code, r²SCAN DFPT permittivity and Born charges with their ground state (6 atoms, 192 k-points, further k-points of its own for the field's response): 20 s on 4 vCPUs (AMD EPYC).", "phonopy, phonon spectrum and thermal properties from given force constants (6 atoms): 2 s on 4 vCPUs (AMD EPYC).", "phonopy, phonon density of states from given force constants (6 atoms): 2 s on 4 vCPUs (AMD EPYC).", "phonopy, phonon dispersion from given force constants (6 atoms): 2 s on 4 vCPUs (AMD EPYC).", "Together these used 80 vCPU-minutes."]}}